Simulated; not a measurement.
{"formula": "RuPdZnSn", "space_group": "Pmmm", "property": "Bader charges", "method": {"name": "r²SCAN, with Bader's analysis of the density", "program": "our DFT code", "known_error": "In our tests on over 100 crystals, our DFT code's and VASP's mean charges of an element differed by 0.01 e in the median, and by about 0.3 e at most, in perchlorates, where our DFT code's match a calculation with all the electrons."}, "notes": ["A Bader charge is not an oxidation state: in a salt it's usually smaller, and in an alloy it also counts how the atoms share the space.", "Our own script averages the atoms' charges, and gives any maximum of the density on a bond between two like atoms of a non-metal or metalloid to those atoms.", "Electrons between the atoms, as in an electride, count as an atom's unless the density has a maximum there.", "The values leave out spin–orbit coupling."], "values": {"mean_charges_e": {"Ru": -0.55, "Pd": -0.57, "Zn": 0.47, "Sn": 0.65}, "mean_basin_volumes_Å3": {"Ru": 17.5, "Pd": 17.0, "Zn": 11.6, "Sn": 15.4}}, "structure": {"cell": {"a": 3.199, "b": 4.333, "c": 4.434}, "sites": [["Ru", "1a", 0, 0, 0], ["Pd", "1g", 0, 0.5, 0.5], ["Zn", "1d", 0.5, 0, 0.5], ["Sn", "1f", 0.5, 0.5, 0]], "relaxed_in": "r²SCAN", "starting_structure": "a calculated one from the Alexandria database"}, "ground_state": {"method": "r²SCAN", "program": "our DFT code", "energy_above_hull_meV_per_atom": 86, "magnetic_order": "none"}, "run_times": {"this_property": ["Our DFT code, r²SCAN single point with Bader charges (4 atoms, 3,300 k-points): 25 s on 4 vCPUs (AMD EPYC)."]}}